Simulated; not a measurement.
{"formula": "Tl3Mn2NpSe6", "space_group": "C2/m", "property": "band gap", "method": {"name": "HSE06, without phonons or spin–orbit coupling", "program": "dft", "known_error": "In our tests HSE06 left no gap in two magnets that are measured to have one of about 1 eV or more."}, "notes": ["The calculation keeps the crystal's symmetry, so it could miss a gap that needs orbitals or charges to order, or atoms to pair.", "The remaining notes are on the crystal's structure and ground state.", "A partly filled 5f shell has several states in r²SCAN, and a calculation can end in one that is up to 0.1 eV per atom above the lowest, with another gap and another ranking of the magnetic orders.", "The ground state's moments on neptunium are the spins alone, without the orbital moments that spin–orbit coupling brings. The real moments on neptunium, and their order, may be quite different, or they may vanish.", "r²SCAN puts the filled 5f levels of neptunium too high and the empty ones too low, which can close a gap, and then makes its magnetic order unreliable.", "Without a U, r²SCAN+rVV10 can turn an insulating sulfide or selenide with moments into a metal, as r²SCAN did GaV₄S₈ in our tests, though most such metals had no gap in HSE06 either.", "r²SCAN+rVV10 can give a metal moments that are too large, or that the real one lacks, and can choose the wrong order."], "caution": "Some of these results are doubtful; see the notes after them.", "structure": {"cell": {"a": 6.827, "b": 11.77, "c": 7.988, "beta": 106.45}, "sites": [["Tl", "2a", 0, 0, 0], ["Tl", "4g", 0, 0.3391, 0], ["Mn", "4h", 0, 0.1674, 0.5], ["Np", "2d", 0, 0.5, 0.5], ["Se", "4i", 0.2145, 0, 0.6933], ["Se", "8j", 0.2394, 0.3253, 0.6982]], "relaxed_in": "r²SCAN+rVV10", "starting_structure": "a calculated one from the Alexandria database"}, "values": {"band_gap_eV": 0.0}, "ground_state": {"method": "r²SCAN+rVV10", "program": "dft", "energy_above_hull_meV_per_atom": 13, "band_gap_eV": 0.0, "band_gap_with_spin_orbit_eV": 0.0, "magnetic_order": "ferromagnetic"}, "notes_on_the_results": {"notes": ["It isn't counted as a half-metal in HSE06: the minority spin has a gap of 1.39 eV, but the Fermi level lies at or beyond its lower edge.", "HSE06's state is the lower of two that were found with the d or f orbitals filled differently, by 13 meV per atom."]}, "run_times": {"this_property": ["HSE06 single point with band energies, 2 runs (12 atoms, 48 k-points, bands at 11 k-points, spin-polarised): 21 to 66 min each on 16 vCPUs (Intel Xeon).", "PBEsol+U single point, 4 runs (12 atoms, 12 k-points, spin-polarised): 26 s to 3.8 min each on 4 vCPUs (Intel Xeon), summing to 7.2 min.", "PBEsol+U search for the lowest filling of the orbitals (12 atoms, 12 k-points, spin-polarised, light settings): 8.9 min on 4 vCPUs (Intel Xeon).", "Together these used 24 vCPU-hours."]}}